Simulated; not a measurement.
{"formula": "Y2Co17", "space_group": "R-3m", "property": "surface energy and work function", "of": {"face": "(0 1 -1 2)", "termination": "half a plane of Co, with YCo at 0.86 Å beneath it as cut"}, "method": {"name": "r²SCAN on a slab", "program": "dft", "known_error": "In our r²SCAN tests on four faces of Fe and Ni, work functions were 0.25 to 1.0 eV too low, and Fe's mean surface energy matched measurement; other magnets' are untested."}, "notes": ["The slab was started in the crystal's magnetic order, and no other was tried at the face.", "The surface stress is rough: in our test on one face of a metal, it went from 0.8 to 1.9 N/m with the mesh and the thickness.", "The moments are sizes, for each element's outermost atoms, however deep those lie. Each is within a sphere whose radius is about 0.4 of its atom's shortest bond, so a change in that bond at the face changes the value by that alone.", "The cut leaves half of one plane on each side, and a face that ends in a whole plane can have very different values.", "The cut breaks 38.7 Co–Co (2.37 to 2.57 Å) and 27.1 Y–Co (2.95 to 3.21 Å) bonds per nm², for the two new faces together.", "The slab is bare and stoichiometric. A learned potential (PET-OMat) chose its cut and starting positions, from which r²SCAN relaxed it. A reconstruction may have been missed, and no other thickness was tried.", "The remaining notes are on the crystal's structure and ground state.", "r²SCAN can give a metal moments that are too large, or that the real one lacks, and can choose the wrong order."], "values": {"surface_energy_J_per_m2": 2.24, "work_function_eV": 3.9, "tensile_surface_stress_averaged_over_directions_N_per_m": 1.4, "outer_atoms_move_out_from_slab_middle_A": {"Co": -0.07}, "moment_within_spheres_of_topmost_atoms_μB": {"Co": 2.06}, "their_moment_within_spheres_in_the_crystal_μB": {"Co": 1.9}}, "structure": {"cell": {"a": 8.266, "c": 12.099}, "sites": [["Y", "6c", 0, 0, 0.3437], ["Co", "6c", 0, 0, 0.0943], ["Co", "9d", 0.5, 0, 0.5], ["Co", "18f", 0.2904, 0, 0], ["Co", "18h", 0.1653, 0.8347, 0.1774]], "relaxed_in": "r²SCAN", "starting_structure": "a calculated one from the Materials Project", "slab": {"atoms": 57, "thickness_A": 13.9, "surface_cell": {"a": 6.25, "b": 8.27, "gamma": 90.0}}}, "ground_state": {"method": "r²SCAN", "program": "dft", "energy_above_hull_meV_per_atom": 0, "magnetic_order": "ferromagnetic"}, "notes_on_the_results": {"notes": ["Another cut of this face gives 2.22 J/m², as the mean of its two sides."]}, "run_times": {"this_property": ["The learned potential PET-OMat, first guess at the structure, which DFT may not use (19 atoms): 8 s on 4 vCPUs (Intel Xeon).", "The learned potential PET-OMat, screening and relaxations of candidate slabs, 3 runs (at most 96 atoms): from 56 s (1 face) to 4.7 min (12 faces) on 16 vCPUs, summing to 6.6 min.", "r²SCAN relaxation in a fixed cell, 2 runs (spin-polarised, cell with vacuum): 2.6 min (38 atoms, 36 k-points, 6 steps) and 7.4 min (57 atoms, 30 k-points, 5 steps) on 16 vCPUs.", "r²SCAN relaxation in a fixed cell (76 atoms, 18 k-points, spin-polarised, cell with vacuum, 6 steps): 14 s on one H100 GPU.", "r²SCAN single point, 3 runs (spin-polarised): from 7 s (19 atoms, 891 k-points) to 10 s (38 atoms, 81 k-points, cell with vacuum) on one H100 GPU, summing to 26 s.", "r²SCAN single point, 4 runs (spin-polarised): from 3.8 min (19 atoms, 945 k-points) to 9.2 min (38 atoms, 495 k-points) on 16 vCPUs, summing to 25 min.", "r²SCAN relaxation in a fixed cell, 3 runs (57 atoms, spin-polarised, cell with vacuum): from 3.1 min (24 k-points, 6 steps) to 10 min (24 k-points, 8 steps) on 16 vCPUs, summing to 21 min.", "r²SCAN single point, 3 runs (57 atoms, spin-polarised, cell with vacuum): from 6.9 min (63 k-points) to 12 min (54 k-points) on 16 vCPUs (Intel Xeon), summing to 28 min.", "Together these used 24 vCPU-hours and 40 s of an H100.", "These runs were for 6 cuts of its faces together."]}}